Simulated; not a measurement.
{"fragment": "CH3C", "formula": "C2H3", "face": "Ru(10-15)", "about": "Part of a network of reactions for the thermal atomic layer deposition of Ru on itself. The slab was cut from the crystal at rev-vdW-DF2's lattice (a = 2.711, c = 4.276 Å), and is 7.2 Å thick, with its lowest 50% of atoms held. It has narrow (0001) terraces, between steps of both close-packed sorts. In rev-vdW-DF2's tests of this slab with Cl, CO and an adatom, a finer k-mesh than the energies' moved an energy of adsorption by up to 0.01 eV (0.6%), a wider cell (where the site was the same) by 0.01 eV (0.6%), and more held layers by 0.13 eV (7.0%), where the percentages are of those energies' mean size.", "method": "Plane-wave PAW DFT. rev-vdW-DF2 made the structures and vibrations, from starts that learned potentials proposed, and r²SCAN+rVV10, optB88-vdW and RPBE are single points on those structures. optB88-vdW is close kin to rev-vdW-DF2, so their agreement shows little, and RPBE has no dispersion, so it binds large fragments too weakly. A star marks what is adsorbed. Each fragment is alone in its cell on a clean face, where a film that grows is crowded and rough. Energies are electronic, with no zero-point energy unless they say so. The slab is Ru80, with its lowest 40 atoms held, in a cell of 1.35 nm² by 22.5 Å, with a dipole correction. Its k-mesh is 2×2 shifted for structures and 3×3 for energies, which are extrapolated from a Gaussian smearing of 0.2 eV. Each energy had a search for lower electronic states. rev-vdW-DF2's also tested for a magnet, and the other methods have spin only where it found one. Free molecules and solids were relaxed in rev-vdW-DF2 too, in cells and meshes of their own, and each method has one cutoff for them and the slab. Atoms count as bonded within 1.22 times the sum of their covalent radii plus 0.1 Å, and hollows of different stacking aren't told apart. Wavenumbers are with the slab held still, so by the reduced mass the stretch of a bond to one of its atoms is too low, by up to about half where that atom is much the lighter.", "search": "The learned potential PET-MAD relaxed 40 starts, which were made by docking it at random sites. It then tried 16 changes to the lowest. Another learned potential relaxed 96 more starts. DFT relaxed 5 of the proposed structures.", "known_errors": ["Against 9 binding energies of H, O and small molecules on Ru, Rh and Ir, derived from measurements, the mean absolute error was 0.33 eV (29% of the mean size) in rev-vdW-DF2, 0.49 (43%) in r²SCAN+rVV10, 0.33 (29%) in optB88-vdW and 0.29 (25%) in RPBE. In rev-vdW-DF2, all of them were too strong. RPBE's error is mostly that of NH₃ and two alkanes, which it binds too weakly or not at all. In rev-vdW-DF2, 7 differences between them of over 0.2 eV (0.61 on average) were 25% off, and 100% had the right sign. So rev-vdW-DF2 missed our pass mark (0.2 eV and 25%, with differences under 50% off and 85% right in sign). Trends between faces are barely tested. No measured case had a halogen, a precursor or a large ligand, or was on Mo or a compound.", "A random 75 early fragments were searched again, about three times as hard and from another seed. In rev-vdW-DF2 that found a state over 0.1 eV lower (3% of a mean formation energy) in 6 of them, by at most 0.8 eV. The larger ones among them had had about 50 to 65 starts on PET-MAD, where later ones have 112."], "formation_energy_eV": {"reaction": "2 CH4(g) → CH3C* + 2.5 H2(g)", "rev-vdW-DF2": 0.95, "r²SCAN+rVV10": 1.02, "optB88-vdW": 1.05, "RPBE": 1.8, "range": "0.85 eV, 71% of their mean size (0.10 eV without RPBE)", "signs": "agree"}, "in_rev-vdW-DF2": {"bonded": "C to 4 Ru", "bonds_to_the_slab_Å": {"C1–Ru(s)": [2.14, 2.14, 2.18, 2.18]}, "own_bonds_Å": {"C1–C2": 1.52, "C2–H3": 1.11, "C2–H4": 1.1, "C2–H5": 1.1}, "bader_charge_e": -0.53, "bader_charges_e": {"C1": -0.57, "C2": 0.01, "H3": -0.0, "H4": 0.01, "H5": 0.01}, "work_function_eV": {"clean": 4.87, "with_it": 4.7}, "d_band_centre_of_the_bonded_atoms_when_clean_eV": -1.42, "largest_move_of_a_slab_atom_Å": 0.05, "wavenumbers_cm-1": "99 130 150 316 352 358 938 958 1003 1335 1362 1388 2773 2912 2956", "poses_and_their_eV_above_it_on_the_structures_mesh": [["C to 4 Ru", 0.0], ["C to 3 Ru", 0.07], ["C to 3 Ru", 0.09]], "structure_Å": "C1 0.00 0.00 0.17; C2 -0.64 -0.07 1.54; H3 -1.74 -0.22 1.48; H4 -0.49 0.86 2.11; H5 -0.25 -0.92 2.13; Ru(s) -0.74 1.27 -1.45; Ru(s) -0.45 -1.40 -1.44; Ru(s) 1.48 1.51 -0.14; Ru(s) 1.77 -1.15 -0.14"}, "run_times": ["a search for a fragment's poses with the learned potential PET-MAD (85 atoms): 172 s on 16 vCPUs (AMD EPYC).", "relaxations with a learned potential, and not DFT (85 atoms): 19 s on one shared H100.", "rev-vdW-DF2 relaxation of a slab, 6 runs (80 to 85 atoms): 45 to 334 s each on 16 vCPUs (AMD EPYC, Intel Xeon).", "rev-vdW-DF2 single point on a slab, with a search for lower electronic states, 4 runs (80 to 85 atoms): 29 to 944 s each on 16 vCPUs (AMD EPYC, Intel Xeon).", "r²SCAN+rVV10 single point on a slab, with a search for lower electronic states, 2 runs (80 to 85 atoms): 156 to 811 s each on 16 vCPUs (AMD EPYC, Intel Xeon).", "optB88-vdW single point on a slab, with a search for lower electronic states, 2 runs (80 to 85 atoms): 54 to 67 s each on 16 vCPUs (AMD EPYC).", "RPBE single point on a slab, with a search for lower electronic states, 2 runs (80 to 85 atoms): 37 to 52 s each on 16 vCPUs (AMD EPYC).", "rev-vdW-DF2 force constants of an adsorbate by finite differences in the DFT code (85 atoms): 970 s on 16 vCPUs (AMD EPYC)."]}